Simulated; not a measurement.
{"formula": "B6C", "space_group": "R-3m", "property": "phonon spectrum", "method": {"name": "harmonic phonons by finite displacements in r²SCAN", "program": "The DFT code for the forces and phonopy 4.13 for the interpolation, with our own scripts for the force constants and sums", "known_error": "In our tests on crystals that r²SCAN makes metals without moments, the entropy at 298 K was typically 2% from the measured one and at worst 13% too low (13 crystals), the highest optical frequency at Γ, without any longitudinal shift, typically 4% and at worst 14% (14), and the zone's boundary wasn't tested."}, "notes": ["The force constants are from frozen waves at 6 distinct wavevectors, on a superlattice that is at least 11 Å across.", "The electrons are smeared by 0.15 eV, which weakens any anomaly that comes from the Fermi surface.", "The sums over the modes are given whether or not the crystal survives to each temperature, and leave out anharmonicity, thermal expansion and the electrons' part.", "The k-points can move a metal's low modes far: in our tests a denser mesh raised one by half in one metal, and made a large imaginary one real in another.", "An instability that the Fermi surface causes between the calculated wavevectors could be missed, as could a weak one to a uniform strain.", "The Debye temperature is that of a Debye spectrum with the same mean frequency, and can lie far from the usual one, which rests on the sound waves.", "The dispersion's lines are in the reciprocal axes of the conventional cell, and run from Γ up to the wave that doubles the primitive cell. A point with * is interpolated, which is least sure for the lowest branches, and can make a real mode imaginary.", "Wavevectors q are in the reciprocal axes of the conventional cell."], "caution": "Some of these results are doubtful; see the notes after them.", "structure": {"cell": {"a": 5.541, "c": 12.218}, "sites": [["B", "18h", 0.1125, 0.8875, 0.3886], ["B", "18h", 0.1601, 0.8399, 0.1409], ["C", "6c", 0, 0, 0.1307]], "relaxed_in": "r²SCAN", "starting_structure": "a calculated one from the Open Quantum Materials Database"}, "values": {"has_imaginary_modes": false, "highest_frequency_cm-1": 1220, "optical_frequencies_at_gamma_cm-1": [436, 436, 474, 474, 476, 493, 512, 522, 522, 567, 567, 587, 633, 636, 687, 687, 717, 717, 741, 741, 758, 761, 761, 816, 818, 818, 832, 868, 868, 874, 973, 973, 980, 1038, 1084, 1173, 1173, 1212, 1212], "frequencies_at_zone_boundary_cm-1": {"q = (0, 0, 3/2)": [196, 196, 263, 263, 354, 371, 490, 490, 499, 564, 564, 572, 572, 626, 639, 652, 652, 653, 679, 688, 688, 705, 743, 761, 761, 785, 785, 828, 831, 852, 852, 860, 860, 1033, 1039, 1062, 1062, 1068, 1180, 1180, 1213, 1213], "q = (1/2, 0, 1/2)": [228, 276, 324, 346, 446, 454, 468, 501, 544, 544, 569, 574, 590, 593, 610, 616, 654, 654, 672, 683, 694, 703, 714, 723, 754, 755, 758, 792, 819, 838, 840, 865, 870, 988, 1004, 1038, 1042, 1068, 1170, 1190, 1201, 1217], "q = (0, 1/2, 1)": [272, 278, 318, 325, 390, 446, 494, 535, 543, 554, 563, 579, 589, 603, 622, 636, 640, 654, 672, 673, 678, 703, 728, 730, 742, 773, 783, 788, 819, 821, 829, 856, 869, 1009, 1034, 1039, 1059, 1062, 1177, 1183, 1193, 1219]}, "dispersion_cm-1": {"(ζ, 0, 0)": {"ζ = 0": [0, 0, 0, 436, 436, 474, 474, 476, 493, 512, 522, 522, 567, 567, 587, 633, 636, 687, 687, 717, 717, 741, 741, 758, 761, 761, 816, 818, 818, 832, 868, 868, 874, 973, 973, 980, 1038, 1084, 1173, 1173, 1212, 1212], "ζ = 3/4*": [234, 241, 301, 327, 362, 403, 477, 492, 523, 536, 560, 582, 601, 608, 614, 642, 646, 663, 678, 689, 692, 723, 733, 748, 759, 762, 771, 814, 826, 838, 839, 860, 867, 1033, 1035, 1045, 1057, 1074, 1173, 1183, 1207, 1214], "ζ = 3/2": [272, 278, 318, 325, 390, 446, 494, 535, 543, 554, 563, 579, 589, 603, 622, 636, 640, 654, 672, 673, 678, 703, 728, 730, 742, 773, 783, 788, 819, 821, 829, 856, 869, 1009, 1034, 1039, 1059, 1062, 1177, 1183, 1193, 1219]}, "(ζ, ζ, 0)": {"ζ = 0": [0, 0, 0, 436, 436, 474, 474, 476, 493, 512, 522, 522, 567, 567, 587, 633, 636, 687, 687, 717, 717, 741, 741, 758, 761, 761, 816, 818, 818, 832, 868, 868, 874, 973, 973, 980, 1038, 1084, 1173, 1173, 1212, 1212], "ζ = 1/3*": [252, 317, 323, 373, 400, 433, 493, 517, 530, 566, 567, 582, 591, 593, 616, 639, 642, 650, 672, 679, 681, 699, 706, 740, 747, 760, 773, 780, 825, 829, 831, 852, 875, 1003, 1036, 1037, 1053, 1065, 1181, 1186, 1187, 1220], "ζ = 1/2": [272, 278, 318, 325, 390, 446, 494, 535, 543, 554, 563, 579, 589, 603, 622, 636, 640, 654, 672, 673, 678, 703, 728, 730, 742, 773, 783, 788, 819, 821, 829, 856, 869, 1009, 1034, 1039, 1059, 1062, 1177, 1183, 1193, 1219]}, "(0, 0, ζ)": {"ζ = 0": [0, 0, 0, 436, 436, 474, 474, 476, 493, 512, 522, 522, 567, 567, 587, 633, 636, 687, 687, 717, 717, 741, 741, 758, 761, 761, 816, 818, 818, 832, 868, 868, 874, 973, 973, 980, 1038, 1084, 1173, 1173, 1212, 1212], "ζ = 3/4": [134, 134, 253, 352, 352, 409, 485, 485, 498, 533, 533, 579, 596, 596, 606, 640, 642, 642, 655, 712, 712, 735, 758, 758, 777, 777, 805, 828, 828, 830, 844, 866, 866, 1023, 1038, 1047, 1047, 1074, 1175, 1175, 1212, 1212], "ζ = 3/2": [196, 196, 263, 263, 354, 371, 490, 490, 499, 564, 564, 572, 572, 626, 639, 652, 652, 653, 679, 688, 688, 705, 743, 761, 761, 785, 785, 828, 831, 852, 852, 860, 860, 1033, 1039, 1062, 1062, 1068, 1180, 1180, 1213, 1213]}}, "density_of_states": {"bin_width_cm-1": 100, "percent_of_modes": [0, 1, 4, 6, 7, 14, 18, 16, 13, 1, 11, 6, 3]}, "mean_frequency_cm-1": 724, "mean_frequency_by_element_cm-1": {"B": 717, "C": 763}, "debye_temperature_of_the_mean_frequency_K": 1388, "widest_gap_cm-1": 98, "branch_groups": [{"branches": 33, "range_cm-1": [0, 875], "kinetic_energy_percent": {"B": 87, "C": 13}}, {"branches": 5, "range_cm-1": [973, 1084], "kinetic_energy_percent": {"B": 99}}, {"branches": 4, "range_cm-1": [1170, 1220], "kinetic_energy_percent": {"B": 55, "C": 45}}], "zero_point_energy_meV_per_atom": 134.6, "vibrational_free_energy_meV_per_atom": {"50 K": 135, "100 K": 135, "200 K": 133, "298 K": 129, "600 K": 95, "1000 K": 4}, "vibrational_entropy_J_per_K_mol_atoms": {"50 K": 0.0, "100 K": 0.3, "200 K": 2.3, "298 K": 5.5, "600 K": 16.2, "1000 K": 27.0}, "isochoric_heat_capacity_J_per_K_mol_atoms": {"50 K": 0.1, "100 K": 1.0, "200 K": 5.6, "298 K": 10.7, "600 K": 19.3, "1000 K": 22.6}, "isochoric_specific_heat_at_298_K_J_per_g_K": 0.974, "mean_on_site_force_constant_N_per_m": {"B": 366, "C": 483}, "rms_displacement_along_one_axis_at_298_K_Å": {"B": 0.059, "C": 0.056}, "rms_displacement_along_one_axis_at_0_K_Å": {"B": 0.051, "C": 0.048}, "rms_displacement_by_axis_at_298_K_Å": {"B": {"c": 0.061, "perpendicular to c": 0.058}, "C": {"c": 0.063, "perpendicular to c": 0.052}}}, "ground_state": {"method": "r²SCAN", "program": "dft", "energy_above_hull_meV_per_atom": 54, "magnetic_order": "none"}, "notes_on_the_results": {"notes": ["The zone's boundary is listed only where a wave doubles the cell. The softest mode there has 98% of its kinetic energy on B. B moves furthest.", "It's calculated as a metal, without LO–TO splitting, so if the real crystal has a gap, the top of each band of modes may be too low."]}, "run_times": {"this_property": ["r²SCAN single point (14 atoms, 1,024 k-points): 6 s on 4 vCPUs (AMD EPYC).", "r²SCAN single point, 56 runs: from 11 s (14 atoms, 1,024 k-points) to 2.2 min (56 atoms, 256 k-points) on 16 vCPUs, summing to 41 min.", "phonopy, phonon spectrum and thermal properties from given force constants (14 atoms): 2 s on 4 vCPUs (AMD EPYC).", "phonopy, phonon density of states from given force constants (14 atoms): 2 s on 4 vCPUs (AMD EPYC).", "phonopy, phonon dispersion from given force constants (14 atoms): 1 s on 4 vCPUs (AMD EPYC).", "Together these used 11 vCPU-hours."]}}